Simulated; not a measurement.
{"material": "amorphous Hf₅₀Nb₃₇Ta₁₃ oxide", "nominal_atomic_percent": {"Hf": 15.38, "Nb": 11.38, "O": 69.23, "Ta": 4.0}, "how_its_cells_were_made": "The learned potential PET-MAD-S 1.6 cooled 6 melts of about 104 atoms (starting temperature 4200 to 4500 K) at 92 to 290 K/ps, with its pressure corrected to DFT's, to 45% of their starting temperature, and then to 300 K in a few ps. VASP, in r²SCAN+rVV10 without spin, then relaxed each glass's atoms and volume at 0 K. Springs kept the hot anions from pairing. So fast a quench leaves more disorder than a real glass has, and the composition may really crystallise or unmix.", "cell": "Number 6 of 6. One cell's values scatter about the glass's.", "atoms_in_the_cell": {"Hf": 16, "Nb": 12, "O": 72, "Ta": 4}, "structure": {"method": "A learned potential's quench, last relaxed in r²SCAN+rVV10 by our DFT code.", "cubic_cell_side_angstrom": 11.255, "positions_angstrom": {"Hf": [[0.12, 8.29, 3.1], [0.25, 8.88, 6.29], [3.64, 2.06, 1.3], [5.5, 10.67, 10.41], [4.88, 4.99, 8.42], [2.86, 0.61, 4.4], [6.62, 4.76, 3.32], [7.76, 10.36, 2.18], [9.96, 6.85, 8.34], [2.18, 4.46, 10.19], [9.11, 3.08, 1.81], [7.66, 4.06, 6.95], [3.64, 4.24, 4.95], [8.84, 6.47, 5.22], [6.87, 7.64, 10.53], [7.28, 2.52, 9.79]], "Nb": [[6.69, 1.79, 4.44], [0.44, 1.19, 7.16], [1.97, 5.35, 2.05], [3.05, 10.69, 7.53], [5.6, 10.39, 5.77], [8.34, 7.11, 2.02], [2.02, 5.73, 7.25], [7.6, 8.93, 7.67], [2.17, 11.14, 10.59], [11.22, 0.37, 1.42], [5.45, 7.15, 5.9], [0.33, 2.68, 3.83]], "O": [[3.33, 5.22, 3.19], [7.32, 2.65, 2.82], [7.36, 8.53, 1.12], [1.9, 5.24, 5.48], [3.75, 4.22, 6.96], [11.0, 10.88, 6.6], [10.63, 7.6, 10.09], [5.58, 8.76, 4.81], [1.91, 9.23, 7.37], [4.16, 3.9, 10.22], [7.03, 9.44, 9.53], [4.94, 11.0, 7.48], [11.05, 2.3, 1.84], [4.0, 0.86, 10.99], [0.96, 0.84, 3.53], [0.19, 11.15, 10.87], [3.58, 10.28, 9.42], [5.47, 3.31, 4.47], [10.09, 4.26, 0.42], [1.72, 7.33, 2.16], [3.79, 6.87, 6.63], [10.35, 6.8, 1.84], [8.48, 4.94, 2.34], [10.6, 1.8, 8.51], [0.69, 4.49, 3.11], [1.12, 5.77, 0.08], [6.29, 6.03, 1.56], [3.92, 0.85, 2.76], [9.14, 8.77, 2.81], [3.66, 6.12, 0.68], [6.51, 0.8, 9.53], [6.8, 3.74, 11.24], [6.2, 3.44, 8.31], [4.21, 8.7, 2.4], [7.4, 10.46, 6.6], [2.33, 0.97, 6.45], [8.02, 7.27, 8.85], [7.83, 4.69, 4.98], [9.21, 5.5, 6.95], [9.26, 0.36, 1.78], [0.53, 7.0, 7.33], [1.73, 0.48, 8.73], [10.55, 7.42, 4.83], [3.56, 10.24, 5.56], [7.07, 11.16, 3.91], [5.06, 0.9, 5.1], [10.36, 5.15, 9.46], [1.31, 4.33, 8.21], [1.04, 9.27, 4.55], [9.62, 8.62, 7.3], [9.77, 2.93, 3.8], [0.84, 2.95, 10.3], [9.05, 2.18, 10.92], [4.99, 8.55, 11.0], [8.48, 6.53, 0.09], [2.34, 9.5, 0.24], [0.22, 9.93, 2.04], [2.57, 2.67, 4.32], [5.75, 8.56, 7.38], [1.89, 0.97, 0.97], [0.16, 2.43, 5.76], [3.08, 5.92, 8.98], [7.59, 2.22, 5.96], [6.42, 10.98, 0.89], [4.97, 3.61, 1.8], [7.5, 6.8, 3.66], [7.58, 7.64, 6.1], [8.7, 3.38, 8.59], [5.27, 5.79, 4.59], [2.42, 3.74, 1.0], [6.27, 5.66, 7.1], [5.79, 6.02, 10.04]], "Ta": [[10.47, 6.15, 11.26], [3.51, 8.11, 0.95], [5.3, 4.87, 0.41], [10.31, 3.2, 9.86]]}}, "density": {"method": "The volume that VASP's r²SCAN+rVV10 gave after the learned potential's quench.", "known_error": "It was 4% from the measured density (root mean square) in 45 oxide glasses and dense films.", "g_per_cm3": 6.81}, "thermal_conductivity": {"method": "Calculated by the harmonic theory of Allen and Feldman, in r²SCAN+rVV10 without spin, by our plane-wave PAW DFT code. That relaxed the cell's atoms again at its volume, to 0.003 eV/Å, and found its force constants by perturbation theory, at 500 eV and Γ. They were interpolated to 4×4×4 wavevectors, with the long-ranged forces of the Born charges. A mode's diffusivity sums its couplings to the others by the heat flux, and we gave that sum's delta function a Gaussian's standard deviation of 1.1 meV, which is four spacings of the lower half of the modes. The modes have Bose–Einstein statistics, and the structure is frozen at every temperature. Anharmonicity, the long free paths of sound waves, any electrons' heat and a film's interfaces are left out.", "known_error": "It usually reads low, and it failed its check on films. For about 55 bulk oxide glasses at room temperature, it gave a median 0.8 of the measured value, and 0.65 to 1.1 for eight in ten. About a quarter of those were measured as diffusivities, which we multiplied by our own heat capacities. For 19 oxide and nitride films the median was 0.8 too, but that range was 0.5 to 1.6, and it predicted the changes between one laboratory's films no better than assuming none. In–Zn and In–Ga–Zn oxides read 0.45 to 0.75, and no oxide of Hf or Zr could be checked. Other temperatures are nearly unchecked, and the cold values can be much lower still, as Si₃N₄'s was at 100 K.", "cautions": ["Some of these results are doubtful; see the notes after them."], "at_300_k_w_per_m_k": 0.666, "along_x_y_and_z_at_300_k_w_per_m_k": [0.671, 0.596, 0.732], "by_temperature_w_per_m_k": {"100 K": 0.334, "150 K": 0.454, "200 K": 0.546, "250 K": 0.616, "300 K": 0.666, "400 K": 0.732, "500 K": 0.769, "600 K": 0.792}, "notes_on_the_results": {"cautions": ["In this cell, some interpolated modes away from Γ are imaginary, and are left out."]}}, "dielectric_response": {"method": "Perturbation theory in r²SCAN+rVV10 by our DFT code, on a shifted 2×2×2 mesh, with the ions' part from the harmonic modes at Γ. One soft mode can dominate that part in a cell.", "known_error": "These weren't themselves checked against measurements. In 356 oxide cells both constants were a median 2% above those of a method in VASP, whose static constant erred by about 25% against measured oxides. That one was 1.6 to 1.8 times too high for five of nine films with much La or Zr, and only 0.4 to 0.6 of the four highest measured constants, those of Nb₂O₅, SrTa₂O₆, LaLuO₃ and a bismuth borate.", "electronic_dielectric_constant": 4.28, "static_dielectric_constant": 18.2, "mean_born_charges_e": {"Hf": 5.11, "Nb": 5.76, "O": -2.42, "Ta": 5.88}}, "notes_on_the_results": {"remarks": ["1 of the 6 melts showed Bragg peaks at first, and ended amorphous only when cooled again, faster."]}, "run_times": ["r²SCAN+rVV10 relaxation, perturbation theory with a field and Allen–Feldman sums in our DFT code (104 atoms): 739 s on 16 vCPUs (AMD EPYC)."]}